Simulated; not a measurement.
{"formula": "SrO", "space_group": "Fm-3m", "property": "the optical frequencies, with the atoms that move in each", "method": {"name": "lattice dynamics at Γ, starting from the crystal as relaxed in RPBE", "program": "our DFT code", "run_in": "RPBE", "as_run": ["Our DFT code calculated the vibrations at Γ by perturbation theory in RPBE, for the relaxed crystal."], "in_general": "The harmonic frequencies at the zone centre of the primitive cell are calculated in the ground state's own method and magnetic order, for a metal or an insulator. They leave out the longitudinal shift, anharmonicity and the rest of the zone, so they can't show that a crystal is stable. Against 15 or more crystals' measurements, r²SCAN's and HSE06's highest frequency was typically 2 or 3% off, more if soft. Our DFT code gives the force constants, or VASP the forces on displaced atoms, from which our own scripts take them. The scripts impose the crystal's symmetry and the acoustic sum rule, and find the modes."}, "notes": ["Our DFT code calculated the vibrations at Γ by perturbation theory in RPBE, for the relaxed crystal."], "values": {"lowest_optical_vibration_at_Γ_in_cm⁻¹": 172, "highest_vibration_at_Γ_without_the_longitudinal_shift_in_cm⁻¹": 172}, "structure": {"cell": {"a": 5.257}, "sites": [["Sr", "4a", 0, 0, 0], ["O", "4b", 0.5, 0.5, 0.5]], "relaxed_in": "RPBE", "starting_structure": "a measured one from the Crystallography Open Database"}, "notes_on_the_results": {"notes": ["Optical vibrations at Γ in cm⁻¹: 172 (×3). Its kinetic energy is 85% O and 15% Sr. In a polar crystal these are the transverse frequencies.", "Each element's frequency in cm⁻¹, if one of its atoms moved in every primitive cell, all in step, with the other atoms held, as a root mean square over sites and directions: Sr 68 and O 159. That leaves out the forces between an atom and its own copies, the nearest 3.7 Å away, so an atom that moved alone could be far faster. The root mean square of all the frequencies at Γ, with the three acoustic ones as zero, is 122 cm⁻¹."]}, "run_times": {"this_calculation": ["Our DFT code, RPBE DFPT Γ-point phonons with their ground state (2 atoms, 6×6×6 k-mesh): 1 s on 4 vCPUs (Intel Xeon)."]}}